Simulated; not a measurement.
{"subject": "A step of wet etching: the Si–As bond of SiH₂(OH)–AsH₂, attacked in water by HF, with 3 further water molecules", "context": "The cluster is a free molecule that stands for one site of arsenic-doped silicon, with no lattice to hold it. The etchant is met in dilute HF. Clusters and etchants are crossed systematically, so this needn't be a workable etch, and one step's rate isn't a film's etch rate.", "cluster_smiles": "O[SiH2:1][AsH2:2]", "etchant_smiles": "[FH:3]", "numbered_atoms": "1 is the centre, 2 leaves it, and 3 or an atom like it attacks. Protons on N, O, S and halogens are free to move, so the names are of the starting forms.", "total_charge": 0, "method": {"search": "A learned potential (OrbMol-v2), with a correction for the solvent that we fitted to DFT, searched at random for the complexes, intermediates and saddles, with protons passing directly or by way of the other molecules. It kept only paths on which the named etchant breaks the named bond, though a water may bind the centre too, and which leave the cluster's other bonds whole. So an attack by another of the molecules, on another bond or on a capping group may be faster. Most of that search ran on a quicker network that we taught to copy the potential, which then refined the lowest. All structures are closed shells, so no path by way of radicals, or of the solid's own electrons and holes, was searched.", "structures_and_vibrations": "B3LYP-D4 in PySCF, in a C-PCM continuum of water with SMD's radii (but at least 2 Å for metals), then converged the lowest candidates, followed each saddle downhill to both its ends by relaxations in short steps, and gave the vibrations, by differences of its forces. Its basis is def2-SVP on H to F, and def2-TZVP on heavier atoms without the main groups' f functions, with diffuse functions on N, chalcogens and halogens. Every structure, vibration and energy here is from DFT or beyond. ", "energies": "Final energies are single points by PySCF, in the def2-TZVPD basis with density fitting, in SMD's continuum of water at 25 °C, with SMD18's radii for Br and I and at least 2 Å for each metal. Elements past Kr have def2's scalar-relativistic core potentials, and there is no other relativity, no spin–orbit coupling and no counterpoise correction. The second continuum is C-PCM, with 1.2 times the van der Waals radii (1.32 Å for H, and at least 2.4 Å for metals) and no surface tensions. The values in a vacuum are on the same structures. There most ions with two or more negative charges don't bind their last electrons, which only the basis holds in. CCSD(T) is a composite estimate of its basis limit in a vacuum, with ωB97M-V's solvation energy added: Hartree–Fock in quadruple zeta, MP2's correlation extrapolated from triple and quadruple zeta (both by PySCF), and Psi4's DLPNO-CCSD(T) less its local MP2 in triple zeta, with its normal cut-offs, but for a tight one on pairs and looser ones on triples. The bases are jun-cc-pV(n+d)Z for H, B to F and Al to Cl, cc-pwCVnZ for the d block, and aug-cc-pwCVnZ less its highest diffuse shell for the heavier p block, with core potentials from Cu on. The d block's outer cores and the heavier p block's d shells are correlated, and other cores are frozen. On 14 small reactions of ours, the local approximation was 0.014 eV (0.6% of their mean size) from canonical CCSD(T) on average, and at most 0.04 eV (3%), and bound every complex a little too weakly.", "charges_and_bond_orders": "Charges, Wiberg's bond orders (both in intrinsic atomic orbitals) and frontier levels are ωB97M-V's in SMD. Atoms are numbered by their lines in that point's own structure, and angles are in degrees.", "free_energies": "A free energy adds to each method's energy the zero-point and thermal terms of a rigid rotor and harmonic oscillator, with Grimme's free-rotor entropy for soft modes, at 1 mol/L. Each state is the lowest arrangement that was found for it, with no symmetry number or entropy of conformers, so values are for one bond. Changes of conformer and of hydrogen bonds, the moves of protons away from an intermediate's centre or within the reactants' and products' complexes, and a metal's uptake of water are all taken to be fast.", "barriers_and_rates": "The barrier is the largest rise in free energy along the path, from the separate reactants, their complex, or any intermediate that is reached before that rise's top. B3LYP-D4, with estimated thermal terms, judges which minima off the path are so reached. But where such a minimum seemed deep enough to raise the barrier, and its way in lay within about 30 kJ/mol of that top, ωB97M-V at 25 °C settles it for all methods. Every method's barrier is along the path that is lowest by ωB97M-V, which needn't be its own lowest. Rates are Eyring's, with no tunnelling or recrossing. The continuum is that of pure water at 25 °C at every temperature, which is a rough stand-in for a hot or concentrated bath, and its own entropy is counted in the energy. Bringing molecules together costs a gas's entropy here, so a barrier from the separate reactants probably grows too fast with temperature, by roughly 15 kJ/mol in 100 K, and these rates give no reliable activation energy."}, "known_errors": "These calculations missed their check against measurements, in every method. On 31 measured rates of molecules in water, ωB97M-V's barriers are 13 kJ/mol (17%) off on average, which is over a hundredfold in rate. It orders 49 of 53 clearly different pairs of molecules' rates rightly, but its differences are about as far off as the measured ones are large. Against 19 etch rates of Si, Ge and their compounds, each taken as one site's barrier, it's 27 kJ/mol (30%) off, and orders only 16 of 21 clear pairs rightly, so it doesn't predict selectivities. Its 22 activation energies are 30 kJ/mol (51%) too low on average. No molecule tested an oxidation, fluoride's attack on Si, or any bond of Si or Ge but Si–O, and nothing tested HfO₂, ZrO₂, a low-k film or any III–V compound but AlN. In our own tests, three new searches in place of the one, with an earlier and less thorough way of following them up, moved 102 barriers by 4 kJ/mol (6%) on average, 13 of them by over 10, and by at most 26. Converging and vibrating the structures again in a triple-zeta basis on every atom moved 21 smaller cases' barriers by 1.2 kJ/mol (1.4%) on average, and by at most 4. The forces leave out the grid's response. Adding it, on a finer grid, moved 34 structures' free energies by 0.3 kJ/mol on average (0.4% of a typical barrier), and by at most 3.", "separate_reactants": {"about": "The zero of every level is the cluster alone at 1 mol/L, and the etchant together with its waters at 1 mol/L, each in the continuum.", "cluster": {"centre": "Si2", "centre's_charge": 0.97, "centre's_neighbours": [{"atoms": "Si2–As3", "group": "AsH₂, which leaves", "length_ang": 2.373, "bond_order": 0.99, "charge": -0.09}, {"atoms": "Si2–O1", "group": "OH", "length_ang": 1.666, "bond_order": 0.74, "charge": -0.91, "hydrogen_bonds_accepted": 0, "angle_from_the_leaving_atom": 115}, {"atoms": "Si2–H5", "group": "H", "length_ang": 1.487, "bond_order": 0.89, "charge": -0.18, "angle_from_the_leaving_atom": 108}, {"atoms": "Si2–H6", "group": "H", "length_ang": 1.481, "bond_order": 0.92, "charge": -0.17, "angle_from_the_leaving_atom": 110}], "highest_filled_eV": -9.138, "lowest_empty_eV": 1.042}, "etchant_with_its_waters": {"molecules": "HF + 3 H₂O", "highest_filled_eV": -11.694}}, "mechanism": "associative: the centre takes a new group, and the bond breaks afterwards", "lowest_path_found": [{"point": "the reactants' complex", "molecules": "AsSiH₅O + HF + 3 H₂O", "free_energy_at_25_C_kJ_per_mol": {"ωB97M-V": 25.0, "PBE0-D3(BJ)": 18.5, "r²SCAN-D4": 20.3, "LC-ωPBE-D3(BJ)": 23.0, "CCSD(T)": 27.0, "ωB97M-V in C-PCM": 26.6}, "energy_without_thermal_terms_by_ωB97M-V_kJ_per_mol": -27.2, "centre": "Si2", "centre's_charge": 0.97, "centre's_neighbours": [{"atoms": "Si2–As3", "group": "AsH₂, which leaves", "length_ang": 2.38, "bond_order": 0.96, "charge": -0.1}, {"atoms": "Si2–O1", "group": "OH", "length_ang": 1.662, "bond_order": 0.75, "charge": -0.91, "hydrogen_bonds_accepted": 1, "angle_from_the_leaving_atom": 110}, {"atoms": "Si2–H9", "group": "H", "length_ang": 1.487, "bond_order": 0.89, "charge": -0.18, "angle_from_the_leaving_atom": 112}, {"atoms": "Si2–H10", "group": "H", "length_ang": 1.482, "bond_order": 0.92, "charge": -0.16, "angle_from_the_leaving_atom": 109}]}, {"point": "saddle 1", "what": "Between the two ends of its descents, Si2–F4 forms, H14 moves from F4 to O5 and H16 moves from O5 to O6.", "unstable_mode_per_cm": "520i", "that_mode_mostly_changes": ["O6–H16", "O5–H16"], "free_energy_at_25_C_kJ_per_mol": {"ωB97M-V": 55.6, "PBE0-D3(BJ)": 55.1, "r²SCAN-D4": 48.3, "LC-ωPBE-D3(BJ)": 52.6, "CCSD(T)": 70.8, "ωB97M-V in C-PCM": 60.7}, "energy_without_thermal_terms_by_ωB97M-V_kJ_per_mol": 1.8, "centre": "Si2", "centre's_charge": 1.0, "centre's_neighbours": [{"atoms": "Si2–As3", "group": "AsH₂, which leaves", "length_ang": 2.404, "bond_order": 0.91, "charge": -0.16}, {"atoms": "Si2–O1", "group": "OH", "length_ang": 1.778, "bond_order": 0.55, "charge": -0.92, "hydrogen_bonds_accepted": 1, "angle_from_the_leaving_atom": 95}, {"atoms": "Si2–F4", "group": "F", "length_ang": 1.92, "bond_order": 0.32, "charge": -0.65, "hydrogen_bonds_accepted": 1, "angle_from_the_leaving_atom": 85}, {"atoms": "Si2–H9", "group": "H", "length_ang": 1.485, "bond_order": 0.89, "charge": -0.19, "angle_from_the_leaving_atom": 119}, {"atoms": "Si2–H10", "group": "H", "length_ang": 1.483, "bond_order": 0.89, "charge": -0.2, "angle_from_the_leaving_atom": 121}], "other_changing_bonds": [{"atoms": "F4–H14", "length_ang": 1.516, "bond_order": 0.16}, {"atoms": "O5–H16", "length_ang": 1.193, "bond_order": 0.43}, {"atoms": "O6–H16", "length_ang": 1.227, "bond_order": 0.4}]}, {"point": "intermediate 1", "what": "an adduct", "molecules": "AsSiH₅OF⁻ + H₃O⁺ + 2 H₂O", "free_energy_at_25_C_kJ_per_mol": {"ωB97M-V": 48.6, "PBE0-D3(BJ)": 46.1, "r²SCAN-D4": 39.4, "LC-ωPBE-D3(BJ)": 49.8, "CCSD(T)": 54.0, "ωB97M-V in C-PCM": 50.6}, "energy_without_thermal_terms_by_ωB97M-V_kJ_per_mol": -6.0, "centre": "Si2", "centre's_charge": 1.14, "centre's_neighbours": [{"atoms": "Si2–As3", "group": "AsH₂, which leaves", "length_ang": 2.531, "bond_order": 0.74, "charge": -0.31}, {"atoms": "Si2–O1", "group": "OH", "length_ang": 1.718, "bond_order": 0.63, "charge": -0.83, "hydrogen_bonds_accepted": 1, "angle_from_the_leaving_atom": 94}, {"atoms": "Si2–F4", "group": "F", "length_ang": 1.772, "bond_order": 0.4, "charge": -0.65, "hydrogen_bonds_accepted": 1, "angle_from_the_leaving_atom": 180}, {"atoms": "Si2–H9", "group": "H", "length_ang": 1.488, "bond_order": 0.86, "charge": -0.22, "angle_from_the_leaving_atom": 90}, {"atoms": "Si2–H10", "group": "H", "length_ang": 1.487, "bond_order": 0.86, "charge": -0.22, "angle_from_the_leaving_atom": 90}]}, {"point": "saddle 2", "what": "Between the two ends of its descents, Si2–As3 breaks, H18 moves from O7 to As3 and H19 moves from O5 to O7.", "unstable_mode_per_cm": "853i", "that_mode_mostly_changes": ["O7–H18", "As3–H18"], "free_energy_at_25_C_kJ_per_mol": {"ωB97M-V": 57.0, "PBE0-D3(BJ)": 50.4, "r²SCAN-D4": 44.1, "LC-ωPBE-D3(BJ)": 54.4, "CCSD(T)": 66.0, "ωB97M-V in C-PCM": 57.9}, "energy_without_thermal_terms_by_ωB97M-V_kJ_per_mol": 11.3, "centre": "Si2", "centre's_charge": 1.25, "centre's_neighbours": [{"atoms": "Si2–As3", "group": "AsH₂, which leaves", "length_ang": 2.644, "bond_order": 0.54, "charge": -0.16}, {"atoms": "Si2–O1", "group": "OH", "length_ang": 1.69, "bond_order": 0.68, "charge": -0.88, "hydrogen_bonds_accepted": 1, "angle_from_the_leaving_atom": 86}, {"atoms": "Si2–F4", "group": "F", "length_ang": 1.715, "bond_order": 0.47, "charge": -0.67, "hydrogen_bonds_accepted": 0, "angle_from_the_leaving_atom": 178}, {"atoms": "Si2–H9", "group": "H", "length_ang": 1.481, "bond_order": 0.86, "charge": -0.22, "angle_from_the_leaving_atom": 85}, {"atoms": "Si2–H10", "group": "H", "length_ang": 1.48, "bond_order": 0.86, "charge": -0.22, "angle_from_the_leaving_atom": 87}], "other_changing_bonds": [{"atoms": "As3–H18", "length_ang": 1.872, "bond_order": 0.45}, {"atoms": "O5–H19", "length_ang": 1.527, "bond_order": 0.19}, {"atoms": "O7–H18", "length_ang": 1.177, "bond_order": 0.45}, {"atoms": "O7–H19", "length_ang": 1.033, "bond_order": 0.64}]}, {"point": "the products' complex", "molecules": "SiH₃OF + AsH₃ + 3 H₂O", "free_energy_at_25_C_kJ_per_mol": {"ωB97M-V": -67.3, "PBE0-D3(BJ)": -53.0, "r²SCAN-D4": -61.9, "LC-ωPBE-D3(BJ)": -58.3, "CCSD(T)": -66.5, "ωB97M-V in C-PCM": -67.3}, "energy_without_thermal_terms_by_ωB97M-V_kJ_per_mol": -106.6, "centre": "Si2", "centre's_charge": 1.44, "centre's_neighbours": [{"atoms": "Si2–As3", "group": "AsH₃, which leaves", "length_ang": 4.179, "bond_order": 0, "charge": 0.11}, {"atoms": "Si2–O1", "group": "OH", "length_ang": 1.627, "bond_order": 0.81, "charge": -0.91, "hydrogen_bonds_accepted": 1}, {"atoms": "Si2–F4", "group": "F", "length_ang": 1.628, "bond_order": 0.6, "charge": -0.6, "hydrogen_bonds_accepted": 0}, {"atoms": "Si2–H9", "group": "H", "length_ang": 1.475, "bond_order": 0.88, "charge": -0.2}, {"atoms": "Si2–H10", "group": "H", "length_ang": 1.473, "bond_order": 0.89, "charge": -0.19}]}], "barrier": {"at_25_C_kJ_per_mol": {"ωB97M-V": 57.0, "PBE0-D3(BJ)": 55.1, "r²SCAN-D4": 48.3, "LC-ωPBE-D3(BJ)": 54.4, "CCSD(T)": 70.8, "ωB97M-V in C-PCM": 60.7}, "range_over_the_methods_kJ_per_mol": 22.5, "that_range_as_percent_of_ωB97M-V's_barrier": 39, "by_ωB97M-V_it_runs": "from the separate reactants to saddle 2", "its_parts_by_ωB97M-V_kJ_per_mol": {"energy_in_a_vacuum": 20.6, "the_continuum": -9.3, "zero_point_energy": -2.6, "thermal_enthalpy": 0.1, "minus_T_times_entropy": 48.2}, "the_same_rise_by_the_structures'_B3LYP-D4_kJ_per_mol": 64.2}, "rates": [{"celsius": 25, "barrier_by_ωB97M-V_kJ_per_mol": 57.0, "log10_of_the_rate_per_second_with_1_mol_per_L_of_etchant": {"ωB97M-V": 2.8, "PBE0-D3(BJ)": 3.1, "r²SCAN-D4": 4.3, "LC-ωPBE-D3(BJ)": 3.3, "CCSD(T)": 0.4, "ωB97M-V in C-PCM": 2.2}, "log10_of_the_dilute_rate_constant_from_the_separate_reactants_by_ωB97M-V_L_per_mol_s": 2.8}, {"celsius": 80, "barrier_by_ωB97M-V_kJ_per_mol": 66.6, "log10_of_the_rate_per_second_with_1_mol_per_L_of_etchant": {"ωB97M-V": 3.0, "PBE0-D3(BJ)": 3.2, "r²SCAN-D4": 4.2, "LC-ωPBE-D3(BJ)": 3.4, "CCSD(T)": 0.9, "ωB97M-V in C-PCM": 2.4}}], "other_minima": [{"point": "intermediate 2", "what": "an adduct", "molecules": "AsSiH₆OF + 3 H₂O", "free_energy_at_25_C_kJ_per_mol": {"ωB97M-V": 11.6, "PBE0-D3(BJ)": 17.5, "r²SCAN-D4": 17.3, "LC-ωPBE-D3(BJ)": 14.9, "CCSD(T)": 15.8, "ωB97M-V in C-PCM": 13.2}, "energy_without_thermal_terms_by_ωB97M-V_kJ_per_mol": -44.0, "centre": "Si2", "centre's_charge": 1.01, "centre's_neighbours": [{"atoms": "Si2–As3", "group": "AsH₂, which leaves", "length_ang": 2.389, "bond_order": 0.95, "charge": -0.11}, {"atoms": "Si2–O1", "group": "OH₂", "length_ang": 2.149, "bond_order": 0.28, "charge": -0.74, "hydrogen_bonds_accepted": 0, "angle_from_the_leaving_atom": 87}, {"atoms": "Si2–F4", "group": "F", "length_ang": 1.703, "bond_order": 0.49, "charge": -0.66, "hydrogen_bonds_accepted": 0, "angle_from_the_leaving_atom": 97}, {"atoms": "Si2–H9", "group": "H", "length_ang": 1.478, "bond_order": 0.9, "charge": -0.19, "angle_from_the_leaving_atom": 116}, {"atoms": "Si2–H10", "group": "H", "length_ang": 1.479, "bond_order": 0.89, "charge": -0.19, "angle_from_the_leaving_atom": 121}]}], "net_reaction": {"about": "That bond's reaction with the neutral reagent, between separate molecules in the continuum with no explicit water, each at 1 mol/L but for water, which is pure. Against eight measured equilibria, ωB97M-V's net reactions are 28 kJ/mol (109%) too favourable for the four in which HF replaces a borate's OH, and 6 (47%) off on average for the rest. Against the NBS tables (Wagman et al., J. Phys. Chem. Ref. Data 11, Suppl. 2, 1982), ωB97M-V in SMD hydrates a lone HF 14 kJ/mol (43%) too weakly, and a water 4 kJ/mol (16%) too strongly, which by itself makes the side with HF too high.", "smiles": "F + O[SiH2][AsH2] >> O[SiH2]F + [AsH3]", "free_energy_at_25_C_kJ_per_mol": {"ωB97M-V": -116.6, "PBE0-D3(BJ)": -99.7, "r²SCAN-D4": -114.0, "LC-ωPBE-D3(BJ)": -107.5, "CCSD(T)": -113.5, "ωB97M-V in C-PCM": -118.5}, "energy_without_thermal_terms_by_ωB97M-V_kJ_per_mol": -109.4}, "other_saddles_or_held_points": {"about": "These are the structures' own B3LYP-D4 energies, with no thermal terms, above the reactants' complex. None is on the paths above.", "list": [{"between": ["intermediate 2", "intermediate 1"], "is_a_saddle": true, "energy_kJ_per_mol": 41.9, "changing_bonds_ang": ["O–H 1.55", "O–H 1.03", "O–H 1.27", "O–H 1.16"]}, {"between": ["the products' complex", "an intermediate with the bond broken and a new group on the centre"], "is_a_saddle": true, "energy_kJ_per_mol": 48.7, "changing_bonds_ang": ["O–H 1.16", "O–H 1.55", "As–H 1.91", "O–H 1.03"]}, {"between": ["the reactants' complex", "intermediate 2"], "is_a_saddle": true, "energy_kJ_per_mol": 57.9, "changing_bonds_ang": ["O–H 1.58", "Si–F 1.89", "F–H 1.50", "O–H 1.26", "O–H 1.16"]}, {"between": ["intermediate 1", "an intermediate with the bond broken and a new group on the centre"], "is_a_saddle": true, "energy_kJ_per_mol": 64.0, "changing_bonds_ang": ["Si–As 3.41"]}, {"between": ["intermediate 2", "an intermediate with the bond broken and a new group on the centre"], "is_a_saddle": true, "energy_kJ_per_mol": 69.2, "changing_bonds_ang": ["O–H 1.56", "Si–As 3.14", "O–H 1.02"]}]}, "starts_in_the_search": 8563, "series": ["SiH₂(OH) bound to a dopant, in which what changes is the group that leaves", "SiH₂(OH)–AsH₂ with each etchant"], "structures_ang": {"the separate cluster": ["O -0.643 0.157 1.534", "Si -0.761 0.339 -0.118", "As 1.219 -0.132 -1.340", "H -0.331 -0.695 1.877", "H -1.839 -0.531 -0.658", "H -1.136 1.759 -0.305", "H 2.106 0.590 -0.330", "H 1.386 -1.488 -0.660"], "the reactants' complex": ["O 0.545 -1.524 -0.319", "Si 1.739 -1.106 0.759", "As 1.327 1.071 1.627", "F -2.643 1.229 -0.157", "O 0.385 0.095 -2.543", "O -1.970 -1.327 0.537", "O -0.635 2.115 -1.123", "H -0.400 -1.483 0.012", "H 1.840 -2.129 1.833", "H 3.001 -1.087 -0.018", "H 2.544 1.014 2.545", "H 0.369 0.562 2.698", "H -1.777 1.622 -0.573", "H -0.233 -0.276 -3.192", "H 0.441 -0.577 -1.822", "H -2.029 -1.406 1.502", "H -2.261 -0.410 0.337", "H -0.252 1.393 -1.703", "H 0.010 2.222 -0.399"], "saddle 1": ["O 1.085 0.756 1.987", "Si -0.089 1.384 0.809", "As -1.667 -0.411 1.079", "F -1.214 1.932 -0.647", "O -0.847 0.209 -2.464", "O 0.835 -1.406 -1.819", "O 1.823 -1.468 0.615", "H 0.730 0.583 2.873", "H -0.374 2.693 1.448", "H 0.958 1.322 -0.240", "H -1.485 -0.550 2.588", "H -2.892 0.487 1.216", "H 1.608 -1.289 -2.396", "H -1.024 0.921 -1.761", "H -1.684 -0.267 -2.599", "H -0.017 -0.571 -2.107", "H 1.179 -1.381 -0.865", "H 1.473 -2.247 1.076", "H 1.600 -0.696 1.204"], "intermediate 1": ["O -0.473 1.206 0.045", "Si -0.839 0.616 -1.527", "As -0.507 2.872 -2.626", "F -1.073 -0.965 -0.764", "O -0.336 0.082 2.273", "O 1.511 -1.584 2.132", "O 0.958 -2.645 -0.252", "H 0.223 -2.044 -0.516", "H 0.245 0.046 -2.374", "H -2.246 0.587 -2.008", "H 0.814 3.267 -1.963", "H -1.337 3.728 -1.666", "H 0.438 -0.649 2.242", "H 1.446 -2.275 2.810", "H -1.176 -0.374 2.455", "H 1.376 -2.044 1.254", "H -0.260 2.151 0.080", "H 1.648 -2.513 -0.920", "H -0.412 0.535 1.326"], "saddle 2": ["O -0.898 -1.399 1.279", "Si -2.237 -0.375 1.404", "As -1.091 1.045 -0.509", "F -2.944 -1.289 2.672", "O 2.969 -0.107 -0.465", "O 0.935 -1.863 -0.690", "O 1.742 2.097 -0.884", "H -0.933 -2.157 1.884", "H -2.133 0.862 2.213", "H -3.381 -0.566 0.484", "H -1.403 0.345 -1.824", "H -2.093 2.173 -0.713", "H 0.256 -1.672 0.004", "H 1.943 2.715 -0.158", "H 3.623 -0.328 -1.147", "H 0.480 -1.694 -1.530", "H 2.243 -0.786 -0.559", "H 0.625 1.756 -0.744", "H 2.296 1.241 -0.718"], "the products' complex": ["O -1.547 -0.297 -0.406", "Si -1.209 -1.482 -1.469", "As 2.486 -1.813 0.454", "F 0.166 -1.129 -2.266", "O 0.254 2.642 1.354", "O -0.202 -0.019 1.814", "O -1.313 2.447 -0.908", "H -2.179 2.880 -0.857", "H -0.964 -2.777 -0.807", "H -2.274 -1.511 -2.485", "H 3.207 -1.113 -0.690", "H 3.766 -2.395 1.041", "H -0.153 3.235 2.004", "H 2.177 -3.056 -0.369", "H 0.632 -0.495 1.633", "H 0.027 0.943 1.742", "H -1.043 -0.234 0.473", "H -1.501 1.487 -0.818", "H -0.331 2.689 0.558"], "intermediate 2": ["O 0.130 0.928 -1.002", "Si 0.697 -0.753 -2.216", "As -0.224 -2.154 -0.514", "F 1.169 -1.991 -3.285", "O 1.380 1.045 1.446", "O -1.198 0.632 2.468", "O -2.378 0.702 -0.004", "H -0.822 0.896 -0.712", "H -0.276 -0.121 -3.132", "H 2.032 -0.136 -2.062", "H 0.582 -1.536 0.619", "H 0.775 -3.285 -0.732", "H -2.050 0.667 0.930", "H -0.268 0.816 2.206", "H 1.991 0.307 1.603", "H -1.439 1.354 3.069", "H 0.643 0.999 -0.161", "H -2.620 -0.214 -0.212", "H 1.876 1.843 1.690"]}, "run_times": ["search by a learned potential (OrbMol-v2) plus a model of solvation, 2 runs (11 to 19 atoms): 238 to 1,225 s each on 16 vCPUs (AMD EPYC).", "convergence of saddles, with the descents to their ends, by B3LYP-D4 in C-PCM water, in PySCF, 7 runs (19 atoms): 290 to 531 s each on 8 vCPUs (AMD EPYC).", "relaxation of the lowest candidates by B3LYP-D4 in C-PCM water, in PySCF, 4 runs (19 atoms): 203 to 214 s each on 8 vCPUs (AMD EPYC, Intel Xeon).", "vibrations by B3LYP-D4 in C-PCM water, in PySCF, 6 runs (19 atoms): 212 to 310 s each on 16 vCPUs (AMD EPYC, Intel Xeon).", "search by a learned potential (OrbMol-v2) plus a model of solvation, 4 runs (2 to 8 atoms): 11 to 99 s each on 4 vCPUs (AMD EPYC).", "relaxation of the lowest candidates by B3LYP-D4 in C-PCM water, in PySCF, 5 runs (2 to 11 atoms): 12 to 117 s each on 4 vCPUs (AMD EPYC, Intel Xeon).", "vibrations by B3LYP-D4 in C-PCM water, in PySCF, 5 runs (2 to 11 atoms): 7 to 113 s each on 4 vCPUs (AMD EPYC).", "def2-TZVPD single points in PySCF, in four functionals in SMD water, and in ωB97M-V also in C-PCM and a vacuum, 11 runs (2 to 19 atoms): 11 to 384 s each on 4 vCPUs (AMD EPYC, Intel Xeon)."]}